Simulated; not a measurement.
{"material": "Si₀.₀₆₂₅Ge₀.₉₃₇₅/Si₀.₃₁₂₅Ge₀.₆₈₇₅ on Ge(110)", "family": "junctions of silicon, germanium and tin", "design": {"substrate": "Ge", "face": "110", "first": "Si0.0625Ge0.9375", "second": "Si0.3125Ge0.6875"}, "junction": "Si₀.₀₆₂₅Ge₀.₉₃₇₅/Si₀.₃₁₂₅Ge₀.₆₈₇₅ on Ge(110)", "substrate": "Ge", "face": "110", "method": "VASP. Each layer is strained to the substrate's lattice and relaxed in r²SCAN+rVV10. Its band edges are HSE06's, plus the shift that spin–orbit coupling gives the valence edge in r²SCAN. A superlattice of the two, relaxed in r²SCAN, lines them up. An alloy's conduction edge is the centre of its lowest unfolded valley. Its valence edge comes from the centre of its cell's three top levels, split again by the standard three-band formula, with its parents' calculated splitting under this strain and the cell's own strength of spin–orbit coupling.", "check_against_measurements": {"summary": "Against 19 measured junctions on (001), the barrier for holes missed by 0.10 eV on average, which passed narrowly. Most were measured by only one laboratory each, 17 have pure silicon as one side, and only three differ in tin, by up to 10%. The four barriers for electrons all join silicon to alloys with at most 35% germanium, so those in germanium-rich or tin alloys are unchecked, as are junctions of germanium with its tin alloys, the (110) face and the gaps.", "properties": {"barrier for holes": {"bar": "met", "least_change_taken_as_resolved": "0.2 eV"}, "barrier for electrons": {"bar": "missed, with only four measured junctions against the six needed, though those were 0.05 eV off on average", "least_change_taken_as_resolved": "0.2 eV"}}}, "limits": "The atoms are at rest and the interfaces abrupt. Each layer is taken as coherent and uniform, whether or not it could be grown so. This method's gaps are mostly too small, by up to about 0.3 eV in cubic III–V compounds, 0.5 in cubic II–VI ones and 0.9 in ZnO, so it can close a narrow gap that is really open. Against the centre of the top levels in cells of 256 atoms, in r²SCAN without spin–orbit coupling, an alloy's valence edge was mostly within 0.04 eV, but up to 0.12 too low in alloys of very unlike anions, whose highest, partly localised level lay up to 0.18 above it. The small cell also mixes the valleys, so the conduction edge can lie 0.3 eV above the cell's lowest level, and is then uncertain by about 0.1.", "definition": "A barrier is the step in energy that a carrier meets in passing from the first layer into the second, as the mean of the superlattice's two interfaces. For electrons it is the second layer's conduction edge less the first's, and for holes the first layer's valence edge less the second's.", "barriers_eV": {"HSE06": {"electrons": -0.01, "holes": 0.12}, "HSE06 with spin–orbit coupling": {"electrons": -0.01, "holes": 0.163}}, "alignment_as_calculated": "of type II, with electrons in the second layer and holes in the first, whose edges lie 0.73 eV apart, though its smaller barrier is near enough to zero for the method's error to change the type", "first_layer": {"material": "Si0.0625Ge0.9375", "cell": "one special quasirandom structure of 32 atoms", "unstrained_a_by_Vegards_law_A": 5.637, "mean_strain_in_plane_percent": 0.23, "strain_along_growth_axis_percent": -0.13, "mean_tensile_stress_in_plane_GPa": 0.5, "mean_bond_lengths_A": {"Ge–Ge": 2.448, "Si–Ge": 2.41}, "band_gap_eV": {"HSE06": 0.823, "HSE06 with spin–orbit coupling": 0.74}, "HSE06_valleys_above_conduction_edge_eV": {"L": [0.0, 0.0, 0.04, 0.04], "Δ": [0.2, 0.2, 0.21], "Γ": [0.2], "X": [0.38, 0.35, 0.35]}, "splitting_of_top_two_valence_bands_from_its_parents_under_this_strain_eV": 0.018, "small_cells_own_highest_level_above_the_valence_edge_eV": 0.002, "structure_before_relaxing": {"cell_A": [[7.99, 0.0, 0.0], [0.0, 11.3, 0.0], [0.0, 0.0, 7.961]], "symbols": ["Ge", "Si", "Ge", "Ge", "Ge", "Ge", "Ge", "Ge", "Ge", "Ge", "Ge", "Ge", "Ge", "Ge", "Ge", "Si", "Ge", "Ge", "Ge", "Ge", "Ge", "Ge", "Ge", "Ge", "Ge", "Ge", "Ge", "Ge", "Ge", "Ge", "Ge", "Ge"], "positions_A": [[0.0, 0.0, 0.995], [0.0, 1.412, 2.985], [1.998, 2.825, 2.985], [1.998, 4.238, 0.995], [0.0, 0.0, 4.976], [0.0, 1.412, 6.966], [1.998, 2.825, 6.966], [1.998, 4.238, 4.976], [0.0, 5.65, 0.995], [0.0, 7.062, 2.985], [1.998, 8.475, 2.985], [1.998, 9.888, 0.995], [0.0, 5.65, 4.976], [0.0, 7.062, 6.966], [1.998, 8.475, 6.966], [1.998, 9.888, 4.976], [3.995, 0.0, 0.995], [3.995, 1.412, 2.985], [5.993, 2.825, 2.985], [5.993, 4.238, 0.995], [3.995, 0.0, 4.976], [3.995, 1.412, 6.966], [5.993, 2.825, 6.966], [5.993, 4.238, 4.976], [3.995, 5.65, 0.995], [3.995, 7.062, 2.985], [5.993, 8.475, 2.985], [5.993, 9.888, 0.995], [3.995, 5.65, 4.976], [3.995, 7.062, 6.966], [5.993, 8.475, 6.966], [5.993, 9.888, 4.976]]}, "structure_after_relaxing": {"cell_A": [[7.99, 0.0, 0.0], [0.0, 11.3, 0.0], [0.0, 0.0, 7.962]], "symbols": ["Ge", "Si", "Ge", "Ge", "Ge", "Ge", "Ge", "Ge", "Ge", "Ge", "Ge", "Ge", "Ge", "Ge", "Ge", "Si", "Ge", "Ge", "Ge", "Ge", "Ge", "Ge", "Ge", "Ge", "Ge", "Ge", "Ge", "Ge", "Ge", "Ge", "Ge", "Ge"], "positions_A": [[0.001, 0.022, 1.023], [0.004, 1.407, 2.99], [1.97, 2.801, 2.986], [1.993, 4.232, 1.0], [0.028, -0.001, 4.949], [0.005, 1.407, 6.962], [1.997, 2.824, 6.967], [1.993, 4.232, 4.972], [0.005, 5.656, 0.995], [0.005, 7.07, 2.99], [1.998, 8.497, 3.013], [1.993, 9.895, 0.999], [-0.0, 5.649, 4.976], [0.005, 7.071, 6.962], [1.993, 8.503, 6.939], [1.994, 9.895, 4.971], [3.995, -0.002, 0.996], [3.99, 1.407, 2.99], [6.02, 2.794, 2.99], [5.997, 4.232, 1.0], [3.968, -0.024, 4.975], [3.991, 1.407, 6.962], [5.993, 2.817, 6.962], [5.997, 4.232, 4.972], [3.99, 5.648, 1.0], [3.99, 7.07, 2.99], [5.993, 8.473, 2.986], [5.998, 9.895, 0.999], [3.995, 5.642, 4.972], [3.991, 7.07, 6.962], [5.997, 8.48, 6.966], [5.997, 9.895, 4.972]]}}, "second_layer": {"material": "Si0.3125Ge0.6875", "cell": "one special quasirandom structure of 32 atoms", "unstrained_a_by_Vegards_law_A": 5.582, "mean_strain_in_plane_percent": 1.22, "strain_along_growth_axis_percent": -0.68, "mean_tensile_stress_in_plane_GPa": 2.5, "mean_bond_lengths_A": {"Ge–Ge": 2.456, "Si–Ge": 2.418, "Si–Si": 2.376}, "band_gap_eV": {"HSE06": 0.933, "HSE06 with spin–orbit coupling": 0.893}, "HSE06_valleys_above_conduction_edge_eV": {"L": [0.0, 0.0, 0.2, 0.21], "Δ": [0.01, 0.02, 0.05], "X": [0.13, 0.13, 0.1], "Γ": [0.62]}, "splitting_of_top_two_valence_bands_from_its_parents_under_this_strain_eV": 0.113, "small_cells_own_highest_level_above_the_valence_edge_eV": 0.014, "structure_before_relaxing": {"cell_A": [[7.99, 0.0, 0.0], [0.0, 11.3, 0.0], [0.0, 0.0, 7.837]], "symbols": ["Si", "Si", "Ge", "Ge", "Ge", "Ge", "Ge", "Si", "Si", "Ge", "Si", "Si", "Ge", "Ge", "Ge", "Ge", "Si", "Ge", "Ge", "Ge", "Ge", "Ge", "Ge", "Ge", "Ge", "Ge", "Si", "Ge", "Ge", "Ge", "Si", "Si"], "positions_A": [[0.0, 0.0, 0.98], [0.0, 1.412, 2.939], [1.998, 2.825, 2.939], [1.998, 4.238, 0.98], [0.0, 0.0, 4.898], [0.0, 1.412, 6.857], [1.998, 2.825, 6.857], [1.998, 4.238, 4.898], [0.0, 5.65, 0.98], [0.0, 7.062, 2.939], [1.998, 8.475, 2.939], [1.998, 9.888, 0.98], [0.0, 5.65, 4.898], [0.0, 7.062, 6.857], [1.998, 8.475, 6.857], [1.998, 9.888, 4.898], [3.995, 0.0, 0.98], [3.995, 1.412, 2.939], [5.993, 2.825, 2.939], [5.993, 4.238, 0.98], [3.995, 0.0, 4.898], [3.995, 1.412, 6.857], [5.993, 2.825, 6.857], [5.993, 4.238, 4.898], [3.995, 5.65, 0.98], [3.995, 7.062, 2.939], [5.993, 8.475, 2.939], [5.993, 9.888, 0.98], [3.995, 5.65, 4.898], [3.995, 7.062, 6.857], [5.993, 8.475, 6.857], [5.993, 9.888, 4.898]]}, "structure_after_relaxing": {"cell_A": [[7.99, 0.0, 0.0], [0.0, 11.3, 0.0], [0.0, 0.0, 7.841]], "symbols": ["Si", "Si", "Ge", "Ge", "Ge", "Ge", "Ge", "Si", "Si", "Ge", "Si", "Si", "Ge", "Ge", "Ge", "Ge", "Si", "Ge", "Ge", "Ge", "Ge", "Ge", "Ge", "Ge", "Ge", "Ge", "Si", "Ge", "Ge", "Ge", "Si", "Si"], "positions_A": [[0.026, -0.017, 1.009], [0.001, 1.383, 2.918], [1.966, 2.806, 2.959], [1.967, 4.274, 0.985], [-0.031, -0.026, 4.87], [0.006, 1.38, 6.883], [1.993, 2.831, 6.842], [1.993, 4.237, 4.895], [-0.007, 5.671, 0.985], [0.003, 7.104, 2.914], [1.993, 8.497, 2.905], [1.994, 9.921, 1.011], [0.027, 5.644, 4.895], [-0.025, 7.081, 6.886], [1.989, 8.501, 6.899], [1.989, 9.871, 4.871], [3.969, -0.038, 0.986], [3.994, 1.39, 2.914], [6.024, 2.781, 2.923], [6.026, 4.268, 0.99], [4.025, -0.048, 4.897], [3.989, 1.384, 6.889], [5.997, 2.805, 6.878], [5.997, 4.229, 4.891], [4.004, 5.664, 0.988], [3.992, 7.128, 2.939], [5.997, 8.491, 2.957], [5.996, 9.901, 0.985], [3.968, 5.639, 4.889], [4.019, 7.102, 6.858], [6.001, 8.496, 6.844], [6.001, 9.849, 4.896]]}}, "superlattice_before_relaxing": {"cell_A": [[7.99, 0.0, 0.0], [0.0, 11.3, 0.0], [0.0, 0.0, 31.605]], "symbols": ["Ge", "Si", "Ge", "Ge", "Ge", "Ge", "Ge", "Ge", "Ge", "Ge", "Ge", "Ge", "Ge", "Ge", "Ge", "Si", "Ge", "Ge", "Ge", "Ge", "Ge", "Ge", "Ge", "Ge", "Ge", "Ge", "Ge", "Ge", "Ge", "Ge", "Ge", "Ge", "Ge", "Si", "Ge", "Ge", "Ge", "Ge", "Ge", "Ge", "Ge", "Ge", "Ge", "Ge", "Ge", "Ge", "Ge", "Si", "Ge", "Ge", "Ge", "Ge", "Ge", "Ge", "Ge", "Ge", "Ge", "Ge", "Ge", "Ge", "Ge", "Ge", "Ge", "Ge", "Si", "Si", "Ge", "Ge", "Ge", "Ge", "Ge", "Si", "Si", "Ge", "Si", "Si", "Ge", "Ge", "Ge", "Ge", "Si", "Ge", "Ge", "Ge", "Ge", "Ge", "Ge", "Ge", "Ge", "Ge", "Si", "Ge", "Ge", "Ge", "Si", "Si", "Si", "Si", "Ge", "Ge", "Ge", "Ge", "Ge", "Si", "Si", "Ge", "Si", "Si", "Ge", "Ge", "Ge", "Ge", "Si", "Ge", "Ge", "Ge", "Ge", "Ge", "Ge", "Ge", "Ge", "Ge", "Si", "Ge", "Ge", "Ge", "Si", "Si"], "positions_A": [[0.001, 0.022, 1.023], [0.004, 1.407, 2.99], [1.97, 2.801, 2.986], [1.993, 4.232, 1.0], [0.028, 11.299, 4.949], [0.005, 1.407, 6.962], [1.997, 2.824, 6.967], [1.993, 4.232, 4.972], [0.005, 5.656, 0.995], [0.005, 7.07, 2.99], [1.998, 8.497, 3.013], [1.993, 9.895, 0.999], [7.99, 5.649, 4.976], [0.005, 7.071, 6.962], [1.993, 8.503, 6.939], [1.994, 9.895, 4.971], [3.995, 11.298, 0.996], [3.99, 1.407, 2.99], [6.02, 2.794, 2.99], [5.997, 4.232, 1.0], [3.968, 11.276, 4.975], [3.991, 1.407, 6.962], [5.993, 2.817, 6.962], [5.997, 4.232, 4.972], [3.99, 5.648, 1.0], [3.99, 7.07, 2.99], [5.993, 8.473, 2.986], [5.998, 9.895, 0.999], [3.995, 5.642, 4.972], [3.991, 7.07, 6.962], [5.997, 8.48, 6.966], [5.997, 9.895, 4.972], [0.001, 0.022, 8.984], [0.004, 1.407, 10.952], [1.97, 2.801, 10.947], [1.993, 4.232, 8.961], [0.028, 11.299, 12.91], [0.005, 1.407, 14.924], [1.997, 2.824, 14.928], [1.993, 4.232, 12.934], [0.005, 5.656, 8.957], [0.005, 7.07, 10.951], [1.998, 8.497, 10.974], [1.993, 9.895, 8.961], [7.99, 5.649, 12.938], [0.005, 7.071, 14.924], [1.993, 8.503, 14.901], [1.994, 9.895, 12.933], [3.995, 11.298, 8.957], [3.99, 1.407, 10.951], [6.02, 2.794, 10.952], [5.997, 4.232, 8.961], [3.968, 11.276, 12.937], [3.991, 1.407, 14.924], [5.993, 2.817, 14.924], [5.997, 4.232, 12.934], [3.99, 5.648, 8.961], [3.99, 7.07, 10.951], [5.993, 8.473, 10.948], [5.998, 9.895, 8.961], [3.995, 5.642, 12.933], [3.991, 7.07, 14.924], [5.997, 8.48, 14.928], [5.997, 9.895, 12.934], [0.026, 11.283, 16.933], [0.001, 1.383, 18.841], [1.966, 2.806, 18.882], [1.967, 4.274, 16.908], [7.96, 11.274, 20.794], [0.006, 1.38, 22.807], [1.993, 2.831, 22.765], [1.993, 4.237, 20.818], [7.983, 5.671, 16.908], [0.003, 7.104, 18.837], [1.993, 8.497, 18.828], [1.994, 9.921, 16.934], [0.027, 5.644, 20.819], [7.966, 7.081, 22.809], [1.989, 8.501, 22.822], [1.989, 9.871, 20.795], [3.969, 11.262, 16.909], [3.994, 1.39, 18.837], [6.024, 2.781, 18.847], [6.026, 4.268, 16.913], [4.025, 11.252, 20.82], [3.989, 1.384, 22.812], [5.997, 2.805, 22.801], [5.997, 4.229, 20.815], [4.004, 5.664, 16.912], [3.992, 7.128, 18.863], [5.997, 8.491, 18.88], [5.996, 9.901, 16.908], [3.968, 5.639, 20.812], [4.019, 7.102, 22.782], [6.001, 8.496, 22.767], [6.001, 9.849, 20.819], [0.026, 11.283, 24.773], [0.001, 1.383, 26.682], [1.966, 2.806, 26.723], [1.967, 4.274, 24.749], [7.96, 11.274, 28.634], [0.006, 1.38, 30.647], [1.993, 2.831, 30.606], [1.993, 4.237, 28.659], [7.983, 5.671, 24.749], [0.003, 7.104, 26.678], [1.993, 8.497, 26.669], [1.994, 9.921, 24.775], [0.027, 5.644, 28.659], [7.966, 7.081, 30.65], [1.989, 8.501, 30.663], [1.989, 9.871, 28.635], [3.969, 11.262, 24.75], [3.994, 1.39, 26.678], [6.024, 2.781, 26.687], [6.026, 4.268, 24.754], [4.025, 11.252, 28.661], [3.989, 1.384, 30.653], [5.997, 2.805, 30.642], [5.997, 4.229, 28.655], [4.004, 5.664, 24.752], [3.992, 7.128, 26.703], [5.997, 8.491, 26.721], [5.996, 9.901, 24.749], [3.968, 5.639, 28.653], [4.019, 7.102, 30.622], [6.001, 8.496, 30.608], [6.001, 9.849, 28.66]]}, "superlattice_after_relaxing": {"cell_A": [[7.99, 0.0, 0.0], [0.0, 11.3, 0.0], [0.0, 0.0, 31.605]], "symbols": ["Ge", "Si", "Ge", "Ge", "Ge", "Ge", "Ge", "Ge", "Ge", "Ge", "Ge", "Ge", "Ge", "Ge", "Ge", "Si", "Ge", "Ge", "Ge", "Ge", "Ge", "Ge", "Ge", "Ge", "Ge", "Ge", "Ge", "Ge", "Ge", "Ge", "Ge", "Ge", "Ge", "Si", "Ge", "Ge", "Ge", "Ge", "Ge", "Ge", "Ge", "Ge", "Ge", "Ge", "Ge", "Ge", "Ge", "Si", "Ge", "Ge", "Ge", "Ge", "Ge", "Ge", "Ge", "Ge", "Ge", "Ge", "Ge", "Ge", "Ge", "Ge", "Ge", "Ge", "Si", "Si", "Ge", "Ge", "Ge", "Ge", "Ge", "Si", "Si", "Ge", "Si", "Si", "Ge", "Ge", "Ge", "Ge", "Si", "Ge", "Ge", "Ge", "Ge", "Ge", "Ge", "Ge", "Ge", "Ge", "Si", "Ge", "Ge", "Ge", "Si", "Si", "Si", "Si", "Ge", "Ge", "Ge", "Ge", "Ge", "Si", "Si", "Ge", "Si", "Si", "Ge", "Ge", "Ge", "Ge", "Si", "Ge", "Ge", "Ge", "Ge", "Ge", "Ge", "Ge", "Ge", "Ge", "Si", "Ge", "Ge", "Ge", "Si", "Si"], "positions_A": [[-0.004, 0.018, 1.025], [0.003, 1.398, 2.997], [1.969, 2.797, 2.978], [1.993, 4.237, 0.99], [0.031, 11.296, 4.957], [0.005, 1.401, 6.973], [1.996, 2.82, 6.972], [1.993, 4.225, 4.972], [-0.005, 5.657, 1.007], [0.005, 7.07, 3.002], [1.998, 8.499, 3.031], [1.992, 9.896, 1.017], [7.99, 5.645, 4.987], [0.005, 7.068, 6.973], [1.993, 8.502, 6.954], [1.993, 9.892, 4.988], [3.998, 11.293, 0.996], [3.991, 1.398, 2.996], [6.021, 2.784, 3.011], [5.997, 4.226, 1.032], [3.965, 11.272, 4.985], [3.991, 1.402, 6.974], [5.994, 2.812, 6.975], [5.997, 4.226, 4.987], [4.0, 5.65, 1.018], [3.99, 7.07, 3.005], [5.992, 8.474, 2.971], [5.998, 9.871, 0.953], [3.995, 5.638, 4.983], [3.99, 7.068, 6.971], [5.998, 8.48, 6.966], [5.998, 9.894, 4.965], [0.001, 0.02, 8.998], [0.004, 1.408, 10.963], [1.97, 2.8, 10.955], [1.993, 4.23, 8.967], [0.031, 11.299, 12.918], [0.011, 1.371, 14.958], [1.992, 2.814, 14.95], [1.993, 4.221, 12.949], [0.005, 5.654, 8.969], [0.005, 7.063, 10.969], [1.998, 8.491, 10.992], [1.992, 9.891, 8.978], [7.991, 5.645, 12.961], [0.011, 7.07, 14.952], [1.988, 8.537, 14.933], [1.991, 9.895, 12.944], [3.994, 11.295, 8.972], [3.991, 1.405, 10.967], [6.021, 2.794, 10.959], [5.998, 4.23, 8.97], [3.966, 11.276, 12.955], [3.984, 1.38, 14.968], [5.998, 2.793, 14.935], [5.998, 4.218, 12.948], [3.991, 5.646, 8.967], [3.991, 7.061, 10.96], [5.992, 8.469, 10.963], [5.998, 9.89, 8.97], [3.994, 5.639, 12.945], [3.985, 7.094, 14.916], [6.002, 8.49, 14.953], [6.0, 9.896, 12.949], [0.03, 11.286, 16.931], [0.002, 1.39, 18.834], [1.965, 2.808, 18.888], [1.965, 4.271, 16.916], [7.957, 11.276, 20.783], [0.006, 1.383, 22.796], [1.993, 2.834, 22.76], [1.992, 4.242, 20.817], [7.992, 5.671, 16.895], [0.003, 7.106, 18.824], [1.993, 8.498, 18.81], [1.994, 9.921, 16.918], [0.028, 5.649, 20.808], [7.965, 7.085, 22.799], [1.989, 8.505, 22.808], [1.989, 9.874, 20.777], [3.965, 11.265, 16.909], [3.993, 1.398, 18.829], [6.026, 2.789, 18.825], [6.027, 4.273, 16.882], [4.027, 11.254, 20.809], [3.989, 1.388, 22.8], [5.997, 2.809, 22.788], [5.998, 4.234, 20.799], [3.995, 5.664, 16.895], [3.992, 7.131, 18.849], [5.997, 8.49, 18.893], [5.996, 9.925, 16.954], [3.967, 5.643, 20.802], [4.02, 7.106, 22.774], [6.001, 8.499, 22.767], [6.001, 9.849, 20.824], [0.027, 11.286, 24.762], [0.001, 1.381, 26.672], [1.964, 2.807, 26.715], [1.965, 4.277, 24.743], [7.957, 11.274, 28.626], [-0.001, 1.414, 30.614], [1.997, 2.84, 30.584], [1.993, 4.247, 28.643], [7.983, 5.675, 24.737], [0.004, 7.113, 26.661], [1.993, 8.506, 26.652], [1.994, 9.926, 24.759], [0.027, 5.648, 28.636], [7.96, 7.082, 30.621], [1.993, 8.469, 30.631], [1.991, 9.872, 28.625], [3.968, 11.265, 24.736], [3.993, 1.392, 26.662], [6.026, 2.78, 26.679], [6.027, 4.27, 24.745], [4.027, 11.251, 28.642], [3.996, 1.41, 30.609], [5.992, 2.83, 30.63], [5.997, 4.243, 28.639], [4.004, 5.667, 24.748], [3.99, 7.139, 26.696], [5.998, 8.496, 26.707], [5.996, 9.907, 24.741], [3.968, 5.642, 28.642], [4.025, 7.08, 30.63], [5.996, 8.487, 30.582], [5.999, 9.848, 28.644]]}, "run_times": ["r²SCAN+rVV10 relaxation of a strained layer in VASP, 2 runs (32 atoms): 1,799 to 2,362 s each on 16 vCPUs (AMD EPYC, Intel Xeon).", "r²SCAN and HSE06 levels of a strained layer in VASP, 2 runs (32 atoms): 2,675 to 3,511 s each on 16 vCPUs (AMD EPYC, Intel Xeon).", "r²SCAN levels of a strained layer, without and with spin–orbit coupling, in VASP, 2 runs (32 atoms): 837 to 944 s each on 16 vCPUs (AMD EPYC, Intel Xeon).", "r²SCAN relaxation of the superlattice in VASP (128 atoms): 2,009 s on 60 vCPUs (AMD EPYC)."]}